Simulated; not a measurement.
{"formula": "Mg8IrCu2", "space_group": "C2/m", "property": "Mössbauer parameters", "of": {"nucleus": "193Ir"}, "method": {"name": "r²SCAN", "program": "dft", "known_error": "These runs use's own PAW data, which differ from the ground state's."}, "notes": ["Spin–orbit coupling is left out, which can move the gradients at and beside Ir. In our tests it moved some heavy elements' by next to nothing, and Bi's in Bi₂Se₃ by over half."], "values": {"sites": {"Ir": {"isomer_shift_mm_per_s": 0.65, "quadrupole_splitting_mm_per_s": -0.86, "Vzz_1e21_V_per_m2": -5.37, "asymmetry": 0.5, "Vzz_axis": "at 41° to its shortest bond (to Mg)"}}}, "structure": {"cell": {"a": 14.772, "b": 4.482, "c": 6.517, "beta": 112.38}, "sites": [["Mg", "4i", 0.1063, 0, 0.4391], ["Mg", "4i", 0.1667, 0, 0.9309], ["Mg", "4i", 0.3227, 0, 0.7523], ["Mg", "4i", 0.4742, 0, 0.2201], ["Ir", "2a", 0, 0, 0], ["Cu", "4i", 0.3126, 0, 0.3271]], "relaxed_in": "r²SCAN", "starting_structure": "a calculated one from the Alexandria database"}, "ground_state": {"method": "r²SCAN", "program": "dft", "energy_above_hull_meV_per_atom": 71, "magnetic_order": "none"}, "notes_on_the_results": {"notes": ["The parameters are for atoms at rest. Velocities are for the γ ray of 73 keV. The splitting has the sign of eQVzz, for the ground level's tabulated quadrupole moment Q of +751 mb (Stone, IAEA, INDC(NDS)-0833, 2021).", "At Ir, a coarser mesh of k-points changes the quadrupole splitting by 0.11 mm/s.", "By Löwdin's projections in the DFT code, Ir's d orbitals hold 8.84 electrons, and dxy + dx²−y² − (dxz + dyz)/2 − dz² is −0.02, with z along the axis of Vzz. These counts move charge from anions to cations, so they compare only between sites with like neighbours, and to about 0.03 electron. A positive imbalance makes Vzz more positive, but uneven p orbitals, which aren't counted, often outweigh it.", "The isomer shift is against Ir metal, from the density at the nucleus by a straight line that is fitted to the measured shifts of 7 sites. So few sites make the known error itself unsure, and five of them are complex ions, which we calculated in salts of our own choice."]}, "run_times": {"this_property": ["r²SCAN single point with electric field gradients (11 atoms, 960 k-points): 2.5 min on 4 vCPUs (Intel Xeon).", "r²SCAN single point with electric field gradients on a coarser k-mesh as a check (11 atoms, 480 k-points): 66 s on 4 vCPUs (Intel Xeon).", "r²SCAN single point (11 atoms, 480 k-points): 17 s on 16 vCPUs (AMD EPYC).", "Together these used 19 vCPU-minutes."]}}